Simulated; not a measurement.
{"formula": "CrAs", "space_group": "Pnma", "property": "the elastic constants, and the bulk, shear and Young's moduli", "method": {"name": "small strains, starting from the crystal as relaxed in AM05", "program": "VASP 6.6.1", "run_in": "AM05", "as_run": ["VASP strained the relaxed crystal, in AM05."], "in_general": "The cell is strained slightly along each independent direction, its atoms are relaxed, and the elastic constants are read from the stresses, in the ground state's own method and magnetic order. The moduli are Hill's means for a dense polycrystal at 0 K. They say how a perfect crystal gives at first, and nothing of when it yields or breaks. Our DFT code, VASP or ABINIT gives the forces and stresses, and our own scripts fit the constants to them. Outside our DFT code they also relax the atoms, and they correct VASP's stress for its cutoff."}, "notes": ["VASP strained the relaxed crystal, in AM05."], "values": {"bulk_modulus_in_GPa": 123, "shear_modulus_in_GPa": 98, "Young's_modulus_in_GPa": 233}, "structure": {"cell": {"a": 5.612, "b": 3.201, "c": 6.097}, "sites": [["Cr", "4c", 0.0076, 0.25, 0.1894], ["As", "4c", 0.1921, 0.25, 0.5689]], "relaxed_in": "AM05", "starting_structure": "a measured one from the Crystallography Open Database"}, "notes_on_the_results": {"notes": ["Elastic constants in GPa (atoms relaxed under strains of about 2%, x along a and y in the plane of a and b, averaged over magnetic domains): C₁₁ = 251, C₁₂ = 93.2, C₁₃ = 77.0, C₂₂ = 177, C₂₃ = 57.8, C₃₃ = 240, C₄₄ = 78.4, C₅₅ = 145, C₆₆ = 159.", "A polycrystal, by Hill's mean: bulk modulus 123 GPa, shear modulus 98.5 GPa, Young's modulus 233 GPa, Poisson's ratio 0.18."]}, "run_times": {"this_calculation": ["The learned potential PET-OMat, finite-difference Hessian to precondition DFT's relaxation, 10 runs (16 atoms): 7 to 13 s each on 4 vCPUs, summing to 1.9 min.", "VASP, AM05 relaxation in a fixed cell for the elastic constants, 10 runs (16 atoms, 576 k-points, spin-polarised): from 37 min (3 steps) to 7.8 h (4 steps) on 32 vCPUs, summing to 23 h.", "Together these used 742 vCPU-hours."]}}